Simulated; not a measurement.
{"material": "amorphous SiO₂/largely crystalline HfO₂ with an oxide layer of 75% Ge and 25% Ti", "family": "dipole layers between amorphous silica and largely crystalline hafnia", "design": {"dopant": "Ge", "codopant": "Ti", "share": 25}, "added_cations_1e14_per_cm2": {"Ge": 5.44, "Ti": 1.81}, "method": "Learned potentials made this structure. NEP89 quenched the two films, and PET-MAD relaxed them, and then, with every mass set to 25 u, melted the middle of the stack at 5000 K, held it at 3200 K for 4.5 ps, cooled it to 1400 K in 9 ps and then to 100 K, and relaxed it. r²SCAN at 500 eV (PAW, Γ point, dipole correction) then relaxed it for up to 12 steps, towards 0.12 eV/Å. Atoms tagged 0 stayed where the potentials put them, and those tagged 2 moved as one body. The undoped stacks' and crystalline oxides' values were calculated beforehand in the DFT code, with the same PAW files. A threshold shift is the vacuum step of a blank, which is the same stack with a layer of HfO₂, less this stack's.", "check_against_measurements": "This method missed its check: for six elements, differences between mean shifts were 0.32 V off, where 0.25 was allowed and predicting no change gives 0.44. That supports a large change's direction, and not its size. The other quantities are unchecked. No measured shift was compared for Ge. Measured with Ti alone, in other stacks: about +0.25 V for 1 nm of its oxide (Maeng et al., Applied Physics Letters 96, 082905, 2010).", "limits": "There is no silicon channel, gate metal or fixed charge, and the layer was put at the interface by hand. The potentials have no explicit long-range electrostatics. PET-MAD's energies favour large dipoles more than r²SCAN's do, so it probably exaggerates differences between layers. The slab's free faces can set its gap. The melt's height is fixed by an assumed volume for each oxide, which the added thickness mostly repeats.", "note": "This is one small glass. Its step scatters from glass to glass by 0.6 to 1.2 V, depending on the layer, so only the mean of many is a prediction. A state's shares are as the DFT code divides it among the atoms, and another division would give other shares.", "zero_of_the_shifts": "The blank only adds HfO₂ to HfO₂, which should shift nothing, yet its vacuum step lies 0.26 ± 0.05 V from that of the stack with no layer, for an unknown cause. So the zero of these shifts is unsure by about that much, and those from the blank were mostly more negative than the measured ones. This layer's mean shift is negative from the blank and positive from the stack with no layer, so the calculation doesn't show which way it moves a threshold.", "threshold_shift_of_all_cells_V": {"mean": -0.03, "standard_error": 0.064, "cells": 124, "mean_from_the_stack_with_no_layer": 0.237}, "r2SCAN": {"vacuum_step_hafnia_less_silica_eV": -1.375, "slab_gap_eV": 2.391, "highest_filled_state_shares": {"Si": 0.04, "O": 0.95, "Hf": 0.0, "Ge": 0.01, "Ti": 0.0}, "lowest_empty_state_shares": {"Si": 0.01, "O": 0.24, "Hf": 0.03, "Ge": 0.02, "Ti": 0.71}, "threshold_shift_V": 0.978, "largest_force_left_eV_per_angstrom": 0.12, "dopants": {"Ge": {"effective_coordination_number": 4.1, "oxygen_bond_angstrom": 1.755, "share_of_its_oxygens_on_Si": 0.35, "share_of_its_oxygens_on_Hf": 0.4}, "Ti": {"effective_coordination_number": 4.23, "oxygen_bond_angstrom": 1.868, "share_of_its_oxygens_on_Si": 0.6, "share_of_its_oxygens_on_Hf": 0.5}}, "Si_O_Si_bridges": 40, "oxygens_on_one_Si": 17, "O_O_bonds": 0}, "structure_from_the_learned_potentials": {"cell_angstrom": [10.5, 10.5, 30.0], "elements": "Si O O Si Si Si Si O O Si Si O Si O O O O O O Si O O Si O O O O Si O Si O Si O O O O O O Si O O O Si O Si O Si Si O Si O Si Si O O Si O O O O O O O Si O Si O O O O O O O O O O Hf O O O O O O Hf Hf O Hf Hf Hf Hf O Hf O O Hf Hf Hf O O O O O O Hf Hf O O O O O O O Hf O O Hf O O O O O Hf O Hf O O O O O O O Hf O Hf O Hf Hf O O O Hf O Hf Hf O Ge O Ge O Ti Ge O O O Ge Ge Ge O O O O O O O O O Ti O", "tags": "111001111100101010001101100110101000101010111000011100101001101101110101111211211211111112111211211121221121112122111221211122121221121121112211111111111111111111111111", "positions_angstrom": [[8.828, 0.97, 13.491], [4.406, 4.619, 10.586], [0.542, 9.125, 15.776], [3.596, 3.694, 6.564], [5.059, 10.08, 8.384], [8.252, 4.659, 11.782], [10.316, 8.713, 14.384], [1.107, 1.816, 17.865], [7.312, 1.293, 13.928], [1.334, 8.388, 11.918], [6.963, 6.134, 8.151], [6.933, 4.547, 8.442], [9.549, 10.043, 10.987], [4.485, 0.013, 5.173], [6.63, 4.679, 11.997], [4.47, 0.942, 7.688], [2.136, 3.209, 13.186], [0.477, 1.61, 7.831], [4.698, 9.013, 7.236], [1.615, 8.083, 7.023], [5.386, 9.787, 12.268], [10.26, 5.862, 9.261], [4.222, 6.594, 6.517], [0.853, 4.848, 11.614], [8.823, 0.674, 11.916], [10.227, 4.294, 7.173], [6.672, 10.283, 8.55], [1.205, 3.375, 17.357], [0.525, 5.048, 14.26], [5.058, 1.201, 6.17], [8.808, 4.154, 13.2], [3.952, 9.093, 5.772], [9.898, 0.179, 9.598], [4.401, 7.62, 5.236], [2.312, 8.982, 5.814], [0.42, 6.954, 6.95], [1.005, 8.098, 13.495], [8.428, 6.353, 7.449], [3.119, 4.118, 9.504], [5.656, 6.439, 7.259], [0.466, 9.731, 11.687], [4.059, 3.789, 8.111], [1.569, 4.752, 13.051], [3.052, 2.63, 10.373], [7.43, 3.315, 9.381], [4.502, 2.638, 5.72], [7.608, 0.792, 7.651], [0.862, 3.185, 7.648], [8.03, 2.126, 8.523], [7.797, 7.375, 10.968], [2.908, 8.518, 11.698], [1.014, 5.808, 10.28], [9.959, 5.845, 7.689], [2.048, 3.235, 6.548], [8.637, 8.738, 10.772], [10.395, 0.1, 8.085], [6.984, 6.987, 9.601], [1.39, 3.783, 9.075], [3.802, 5.15, 5.915], [4.271, 9.822, 9.738], [8.749, 6.152, 11.442], [8.996, 0.065, 7.222], [2.788, 5.822, 13.244], [5.499, 3.757, 11.316], [0.916, 9.347, 7.824], [7.454, 7.729, 13.934], [6.201, 2.724, 10.28], [4.135, 8.113, 14.169], [6.688, 1.162, 6.335], [2.524, 5.694, 9.743], [2.917, 7.122, 7.432], [8.559, 3.745, 10.483], [6.566, 0.894, 19.148], [2.715, 3.879, 17.361], [6.789, 7.721, 20.503], [6.703, 0.182, 24.827], [8.907, 4.259, 18.515], [4.785, 9.553, 16.391], [8.633, 5.958, 23.186], [3.787, 7.611, 21.516], [6.499, 3.782, 14.894], [9.897, 3.918, 22.445], [5.364, 4.462, 17.816], [1.352, 8.177, 17.363], [0.406, 0.964, 15.812], [6.988, 7.61, 12.385], [5.552, 2.549, 18.446], [5.923, 5.537, 19.984], [0.168, 2.308, 21.474], [5.23, 5.758, 23.696], [6.259, 5.851, 21.951], [5.494, 2.403, 21.946], [3.488, 10.404, 20.694], [3.543, 9.35, 23.654], [6.513, 9.723, 20.188], [10.27, 5.908, 21.869], [7.569, 7.536, 22.48], [3.967, 5.213, 19.906], [4.857, 2.813, 12.596], [2.062, 9.742, 18.367], [6.615, 4.76, 24.67], [4.162, 2.381, 20.359], [0.335, 7.459, 22.95], [5.463, 9.801, 23.636], [2.964, 8.499, 19.967], [3.984, 1.202, 18.033], [7.377, 2.625, 22.737], [10.115, 7.611, 17.99], [8.646, 4.672, 16.246], [4.904, 9.032, 19.117], [1.955, 2.421, 22.571], [0.973, 0.566, 20.64], [2.707, 0.493, 22.399], [6.028, 7.829, 23.806], [8.61, 9.917, 20.02], [8.6, 7.462, 19.167], [7.474, 5.843, 18.387], [6.348, 0.214, 22.019], [4.589, 4.045, 22.673], [4.628, 0.59, 14.447], [3.476, 6.49, 24.198], [2.89, 4.119, 21.336], [1.125, 8.207, 20.542], [2.412, 1.215, 19.329], [8.512, 9.216, 23.098], [9.856, 0.75, 22.542], [9.178, 7.629, 21.118], [8.868, 2.345, 24.776], [9.417, 0.574, 17.033], [1.804, 5.584, 22.164], [4.423, 1.236, 23.223], [8.591, 1.069, 18.696], [1.644, 3.122, 20.127], [8.145, 0.874, 23.657], [6.37, 3.633, 20.203], [10.26, 9.309, 21.719], [8.269, 4.001, 23.871], [9.419, 2.554, 19.753], [6.867, 6.574, 14.853], [5.313, 2.031, 16.249], [2.426, 7.617, 22.954], [1.422, 9.548, 22.702], [6.589, 5.279, 16.239], [3.621, 5.625, 17.493], [7.593, 2.758, 17.898], [5.204, 9.482, 13.991], [9.711, 10.233, 14.165], [5.626, 8.596, 17.572], [7.29, 8.831, 18.084], [5.86, 2.265, 14.381], [3.13, 2.342, 12.047], [9.296, 5.524, 20.038], [2.923, 0.637, 12.181], [0.548, 3.053, 15.897], [3.453, 6.601, 14.645], [4.048, 0.714, 16.261], [3.894, 9.893, 11.402], [6.83, 9.122, 14.514], [9.055, 7.738, 14.236], [4.443, 5.436, 15.537], [0.272, 4.484, 18.012], [9.769, 2.055, 14.266], [2.394, 6.829, 16.07], [2.696, 7.098, 18.513], [2.381, 0.727, 15.747], [5.35, 6.901, 17.393], [9.654, 4.0, 14.794], [0.814, 7.296, 10.915]]}, "structure_after_r2SCAN": {"cell_angstrom": [10.5, 10.5, 30.0], "elements": "Si O O Si Si Si Si O O Si Si O Si O O O O O O Si O O Si O O O O Si O Si O Si O O O O O O Si O O O Si O Si O Si Si O Si O Si Si O O Si O O O O O O O Si O Si O O O O O O O O O O Hf O O O O O O Hf Hf O Hf Hf Hf Hf O Hf O O Hf Hf Hf O O O O O O Hf Hf O O O O O O O Hf O O Hf O O O O O Hf O Hf O O O O O O O Hf O Hf O Hf Hf O O O Hf O Hf Hf O Ge O Ge O Ti Ge O O O Ge Ge Ge O O O O O O O O O Ti O", "tags": "111001111100101010001101100110101000101010111000011100101001101101110101111211211211111112111211211121221121112122111221211122121221121121112211111111111111111111111111", "positions_angstrom": [[8.745, 0.769, 13.513], [4.378, 4.521, 10.659], [0.39, 8.855, 15.834], [3.596, 3.694, 6.564], [5.059, 10.08, 8.384], [8.237, 4.546, 11.824], [10.236, 8.502, 14.395], [1.02, 1.468, 17.875], [7.218, 1.051, 13.943], [1.312, 8.29, 11.94], [6.963, 6.134, 8.151], [6.933, 4.547, 8.442], [9.54, 9.949, 10.995], [4.485, 0.013, 5.173], [6.616, 4.546, 12.06], [4.47, 0.942, 7.688], [2.096, 3.049, 13.151], [0.477, 1.61, 7.831], [4.698, 9.013, 7.236], [1.615, 8.083, 7.023], [5.373, 9.602, 12.259], [10.252, 5.835, 9.263], [4.222, 6.594, 6.517], [0.8, 4.722, 11.612], [8.811, 0.578, 11.929], [10.227, 4.294, 7.173], [6.672, 10.283, 8.55], [1.126, 3.039, 17.412], [0.497, 4.813, 14.309], [5.058, 1.201, 6.17], [8.786, 3.981, 13.228], [3.952, 9.093, 5.772], [9.873, 0.092, 9.599], [4.401, 7.62, 5.236], [2.312, 8.982, 5.814], [0.42, 6.954, 6.95], [0.975, 7.992, 13.515], [8.428, 6.353, 7.449], [3.124, 4.081, 9.516], [5.656, 6.439, 7.259], [0.46, 9.64, 11.692], [4.059, 3.789, 8.111], [1.505, 4.582, 13.05], [3.016, 2.555, 10.324], [7.408, 3.304, 9.376], [4.502, 2.638, 5.72], [7.608, 0.792, 7.651], [0.862, 3.185, 7.648], [8.03, 2.126, 8.523], [7.776, 7.266, 11.027], [2.887, 8.415, 11.711], [0.999, 5.712, 10.291], [9.959, 5.845, 7.689], [2.048, 3.235, 6.548], [8.606, 8.643, 10.881], [10.395, 0.1, 8.085], [6.987, 6.932, 9.633], [1.39, 3.783, 9.075], [3.802, 5.15, 5.915], [4.277, 9.785, 9.734], [8.733, 6.043, 11.499], [8.996, 0.065, 7.222], [2.723, 5.649, 13.245], [5.485, 3.647, 11.356], [0.916, 9.347, 7.824], [7.403, 7.482, 13.999], [6.186, 2.678, 10.265], [4.157, 7.842, 14.158], [6.688, 1.162, 6.335], [2.531, 5.648, 9.796], [2.917, 7.122, 7.432], [8.538, 3.686, 10.492], [6.375, 0.518, 19.196], [2.632, 3.548, 17.404], [6.614, 7.328, 20.536], [6.502, -0.244, 24.88], [8.793, 3.87, 18.549], [4.686, 9.251, 16.445], [8.432, 5.532, 23.24], [3.584, 7.19, 21.565], [6.401, 3.507, 14.935], [9.696, 3.492, 22.499], [5.24, 4.14, 17.86], [1.189, 7.833, 17.378], [0.302, 0.694, 15.849], [6.933, 7.406, 12.446], [5.401, 2.204, 18.466], [5.756, 5.149, 20.01], [-0.013, 1.888, 21.529], [5.03, 5.332, 23.75], [6.05, 5.446, 21.992], [5.288, 1.988, 22.003], [3.286, 9.979, 20.752], [3.343, 8.924, 23.708], [6.363, 9.343, 20.239], [10.072, 5.482, 21.932], [7.369, 7.11, 22.534], [3.806, 4.824, 19.971], [4.827, 2.653, 12.591], [1.895, 9.362, 18.417], [6.415, 4.334, 24.724], [3.959, 1.97, 20.434], [0.135, 7.033, 23.004], [5.262, 9.375, 23.69], [2.772, 8.08, 20.012], [3.828, 0.868, 18.054], [7.176, 2.199, 22.79], [9.953, 7.25, 18.02], [8.564, 4.329, 16.298], [4.731, 8.666, 19.183], [1.754, 1.995, 22.625], [0.81, 0.17, 20.697], [2.507, 0.067, 22.453], [5.828, 7.403, 23.86], [8.45, 9.541, 20.073], [8.452, 7.08, 19.212], [7.364, 5.467, 18.408], [6.148, -0.212, 22.073], [4.388, 3.619, 22.727], [4.56, 0.299, 14.478], [3.276, 6.064, 24.252], [2.711, 3.722, 21.371], [0.932, 7.8, 20.583], [2.263, 0.814, 19.376], [8.311, 8.79, 23.151], [9.655, 0.324, 22.595], [8.982, 7.207, 21.18], [8.667, 1.919, 24.83], [9.292, 0.313, 17.052], [1.603, 5.158, 22.218], [4.223, 0.81, 23.276], [8.399, 0.69, 18.709], [1.462, 2.718, 20.183], [7.945, 0.448, 23.711], [6.17, 3.242, 20.253], [10.061, 8.891, 21.785], [8.069, 3.575, 23.925], [9.259, 2.134, 19.78], [6.858, 6.336, 14.968], [5.184, 1.745, 16.283], [2.226, 7.191, 23.008], [1.221, 9.122, 22.756], [6.506, 4.988, 16.299], [3.501, 5.315, 17.485], [7.434, 2.397, 17.94], [5.187, 9.232, 13.963], [9.604, 10.007, 14.176], [5.472, 8.278, 17.636], [7.142, 8.49, 18.149], [5.75, 2.005, 14.405], [3.104, 2.232, 11.991], [9.14, 5.124, 20.081], [2.926, 0.53, 12.142], [0.494, 2.78, 15.934], [3.415, 6.372, 14.655], [3.937, 0.401, 16.272], [3.884, 9.771, 11.392], [6.789, 8.886, 14.564], [9.014, 7.486, 14.24], [4.371, 5.178, 15.552], [0.17, 4.102, 18.108], [9.681, 1.832, 14.315], [2.339, 6.6, 16.071], [2.492, 6.709, 18.539], [2.274, 0.408, 15.746], [5.222, 6.57, 17.512], [9.613, 3.755, 14.828], [0.781, 7.178, 10.974]]}, "run_times": ["melt and quench of 2 cells with the learned potential PET-MAD, 64 runs (168 atoms): 2,478 to 6,967 s each on 4 vCPUs (AMD EPYC, Intel Xeon).", "r²SCAN relaxation, 127 runs (168 atoms): 91 to 1,007 s each on 16 vCPUs (AMD EPYC, Intel Xeon).", "HSE06 single point, 4 runs (168 atoms): 656 to 1,028 s each on 16 vCPUs (AMD EPYC, Intel Xeon)."]}